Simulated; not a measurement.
{"formula": "AuGeF6", "space_group": "P-1", "property": "band gap and magnetic moments under pressure", "method": {"name": "r²SCAN+rVV10, from cells of slightly less and more volume with the shape and atoms relaxed, at 0 K", "program": "dft", "known_error": "In our tests of r²SCAN on nine mostly stiff crystals without moments, the gap's dE/d ln V was on average 1.0 eV from the measured one and its dE/dP 7 meV per GPa, though a soft crystal's error per GPa can be many times that, and those tests say nothing of a magnet's slopes."}, "notes": ["The slopes leave out spin–orbit coupling, which can change them.", "The remaining notes are on the crystal's structure and ground state.", "Without a U, the gap in r²SCAN+rVV10 of a compound with moments on an open d shell can be several times too narrow.", "With spin–orbit coupling a gap in r²SCAN+rVV10 is usually too narrow, so it needn't be nearer the real one than the gap without.", "r²SCAN+rVV10 can choose the wrong magnetic order, or give one to a crystal that really has none."], "values": {"gap_slope_with_pressure_meV_per_GPa": null, "gap_slope_with_log_volume_eV": null, "least_direct_gap_slope_with_log_volume_eV": null, "log_moment_slope_with_log_volume": null, "hydrostatic_bulk_modulus_GPa": null}, "structure": {"cell": {"a": 4.89, "b": 5.039, "c": 5.246, "alpha": 112.45, "beta": 91.29, "gamma": 117.49}, "sites": [["Au", "1a", 0, 0, 0], ["Ge", "1f", 0.5, 0, 0.5], ["F", "2i", 0.1396, 0.6318, 0.3044], ["F", "2i", 0.2952, 0.1719, 0.7411], ["F", "2i", 0.4416, 0.181, 0.2735]], "relaxed_in": "r²SCAN+rVV10", "starting_structure": "a calculated one from the Alexandria database"}, "ground_state": {"method": "r²SCAN+rVV10", "program": "dft", "energy_above_hull_meV_per_atom": 0, "band_gap_eV": 1.58, "band_gap_with_spin_orbit_eV": 1.43, "magnetic_order": "antiferromagnetic"}, "notes_on_the_results": {"notes": ["Under pressure the cell's shape doesn't follow smoothly, so the numbers that follow may be far off, and don't count as results. With 2% less and more volume (steps of 0.02 in ln V), and the shape and atoms relaxed, in the same magnetic order, the pressure changes by +0.72 and −0.58 GPa, which is a bulk modulus of 32.5 GPa. Each 1% of volume changes a by 0.19%, b by 0.36% and c by 0.21%, and the angles too. The r²SCAN+rVV10 gap changes by +3 meV when squeezed and by −4 meV when stretched, so dE/d ln V is −0.19 eV and dE/dP is 5.8 meV per GPa. The least direct gap changes by +3 meV when squeezed and by −3 meV when stretched, so its dE/d ln V is −0.17 eV and its dE/dP is 5.2 meV per GPa. The integral of the spin density's size, which is 0.14 μB per atom, changes by +0.03% when squeezed and by −0.04% when stretched, so d ln m/d ln V is −0.02."]}, "run_times": {"this_property": ["r²SCAN+rVV10 relaxation in a fixed cell, 11 runs (16 atoms, 224 k-points, spin-polarised): from 31 s (2 steps) to 73 s (5 steps) on 16 vCPUs (AMD EPYC), summing to 10 min.", "r²SCAN+rVV10 single point with band energies, 3 runs (16 atoms, 224 k-points, spin-polarised): from 23 s (bands at 95 k-points) to 33 s (bands at 96 k-points) on 16 vCPUs (AMD EPYC), summing to 80 s.", "Together these used 3.1 vCPU-hours."]}}